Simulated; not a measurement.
{"formula": "C11H14N2O2", "space_group": "C2/c", "property": "band gap", "method": {"name": "HSE06, without phonons or spin–orbit coupling, but for the values that name the coupling", "program": "dft", "known_error": "In our tests on crystals of molecules or rare-gas atoms, HSE06's gap was 2 to 4.6 eV narrower than our G₀W₀'s and 3.8 narrower than one measured band gap, though 0.3 above one edge of absorption."}, "notes": ["Coordinates of k are in the reciprocal axes of the conventional cell."], "structure": {"cell": {"a": 12.208, "b": 7.704, "c": 10.559, "beta": 95.6}, "sites": [["C", "4e", 0, 0.0639, 0.25], ["C", "8f", 0.0176, 0.1748, 0.3709], ["C", "8f", 0.1018, 0.0531, 0.74], ["C", "8f", 0.1132, 0.3036, 0.3694], ["C", "8f", 0.1282, 0.1834, 0.8439], ["C", "8f", 0.1277, 0.3965, 0.4891], ["H", "8f", 0.0338, 0.0904, 0.4533], ["H", "8f", 0.0583, 0.2446, 0.1165], ["H", "8f", 0.0543, 0.255, 0.8638], ["H", "8f", 0.1005, 0.3987, 0.2924], ["H", "8f", 0.1584, 0.117, 0.9321], ["H", "8f", 0.1911, 0.2732, 0.8179], ["H", "8f", 0.191, 0.2385, 0.3567], ["O", "8f", 0.1575, 0.0367, 0.6515], ["N", "8f", 0.136, 0.4659, 0.5865]], "relaxed_in": "r²SCAN+rVV10", "starting_structure": "a measured one from the Crystallography Open Database"}, "values": {"band_gap_eV": 5.23, "gap_type": "indirect", "valence_top_at": "Γ", "conduction_bottom_at": "zone-boundary point k = (1, 0, 0)", "least_direct_gap_eV": 5.29, "least_direct_gap_at": "zone-boundary point k = (1, 0, 0)", "band_gap_with_spin_orbit_eV": 5.23}, "ground_state": {"method": "r²SCAN+rVV10", "program": "dft", "energy_above_hull_meV_per_atom": 208, "band_gap_eV": 3.87, "magnetic_order": "none"}, "notes_on_the_results": {"notes": ["Spin–orbit coupling doesn't change the gap in r²SCAN on this structure, and so is taken not to change HSE06's.", "The remaining notes are on the crystal's structure and ground state.", "Its volume ends 8% smaller than in the measured structure from which it began. The calculation leaves out thermal and zero-point expansion."]}, "run_times": {"this_property": ["HSE06 single point with band energies (58 atoms, 16 k-points, bands at 4 k-points): 22 s on 16 vCPUs (AMD EPYC).", "r²SCAN single point, 2 runs (58 atoms): 6 s (24 k-points) and 18 s (75 k-points) on 16 vCPUs.", "r²SCAN single point with band energies, 2 runs (58 atoms, 24 k-points): 8 s (bands at 20 k-points) and 12 s (bands at 54 k-points) on 16 vCPUs (AMD EPYC).", "r²SCAN+SOC single point with band energies (58 atoms, 24 k-points, with a search for the band edges over many further k-points): 17 s on 16 vCPUs (AMD EPYC).", "Together these used 22 vCPU-minutes.", "Of these, the runs added for a study of the band edges with spin–orbit coupling (methods run: r²SCAN, r²SCAN+SOC) used 16 vCPU-minutes.", "A calculation may also rest on runs that weren't added for it."]}}